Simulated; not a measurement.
{"fragment": "CHCHCHC", "formula": "C4H3", "face": "RuAl(100)", "about": "Part of a network of reactions for the thermal atomic layer deposition of RuAl on itself. The slab was cut from the crystal at rev-vdW-DF2's lattice (a = 2.993 Å), and is 8.8 Å thick, with its lowest 57% of atoms held and Al outermost. In rev-vdW-DF2 it had the lowest surface energy of 8 endings of 5 low-index faces that aren't polar, each in its smallest cell, at chemical potentials midway between those of the film's equilibria with its two neighbouring solids. In rev-vdW-DF2's tests of this slab with Cl, CO and an adatom, a finer k-mesh than the energies' moved an energy of adsorption by up to 0.02 eV (0.9%), a wider cell (where the site was the same) by 0.02 eV (0.9%), and more held layers by 0.02 eV (1.2%), where the percentages are of those energies' mean size.", "method": "Plane-wave PAW DFT. rev-vdW-DF2 made the structures and vibrations, from starts that learned potentials proposed, and r²SCAN+rVV10, optB88-vdW and RPBE are single points on those structures. optB88-vdW is close kin to rev-vdW-DF2, so their agreement shows little, and RPBE has no dispersion, so it binds large fragments too weakly. A star marks what is adsorbed. Each fragment is alone in its cell on a clean face, where a film that grows is crowded and rough. Energies are electronic, with no zero-point energy unless they say so. The slab is Al48Ru36, with its lowest 48 atoms held, in a cell of 1.07 nm² by 25 Å, with a dipole correction. Its k-mesh is 2×2 shifted for structures and 3×3 for energies, which are extrapolated from a Gaussian smearing of 0.2 eV. Each energy had a search for lower electronic states. rev-vdW-DF2's also tested for a magnet, and the other methods have spin only where it found one. Free molecules and solids were relaxed in rev-vdW-DF2 too, in cells and meshes of their own, and each method has one cutoff for them and the slab. Atoms count as bonded within 1.22 times the sum of their covalent radii plus 0.1 Å, and hollows of different stacking aren't told apart. Wavenumbers are with the slab held still, so by the reduced mass the stretch of a bond to one of its atoms is too low, by up to about half where that atom is much the lighter.", "search": "The learned potential PET-MAD relaxed 112 starts, which were made by docking it at random sites. It then tried 64 changes to the lowest. Another learned potential relaxed 144 more starts. DFT relaxed 5 of the proposed structures.", "known_errors": ["Against 9 binding energies of H, O and small molecules on Ru, Rh and Ir, derived from measurements, the mean absolute error was 0.33 eV (29% of the mean size) in rev-vdW-DF2, 0.49 (43%) in r²SCAN+rVV10, 0.33 (29%) in optB88-vdW and 0.29 (25%) in RPBE. In rev-vdW-DF2, all of them were too strong. RPBE's error is mostly that of NH₃ and two alkanes, which it binds too weakly or not at all. In rev-vdW-DF2, 7 differences between them of over 0.2 eV (0.61 on average) were 25% off, and 100% had the right sign. So rev-vdW-DF2 missed our pass mark (0.2 eV and 25%, with differences under 50% off and 85% right in sign). Trends between faces are barely tested. No measured case had a halogen, a precursor or a large ligand, or was on Mo or a compound.", "A random 75 early fragments were searched again, about three times as hard and from another seed. In rev-vdW-DF2 that found a state over 0.1 eV lower (3% of a mean formation energy) in 6 of them, by at most 0.8 eV. The larger ones among them had had about 50 to 65 starts on PET-MAD, where later ones have 112."], "first_starts_that_became_something_else_on_PET-MAD": {"cyclo[CCHCHCH]*": 6, "cyclo[CCH(CH)CH]*": 2}, "formation_energy_eV": {"reaction": "4 CH4(g) → CHCHCHC* + 6.5 H2(g)", "rev-vdW-DF2": 5.48, "r²SCAN+rVV10": 6.24, "optB88-vdW": 5.33, "RPBE": 6.48, "range": "1.15 eV, 20% of their mean size (0.91 eV without RPBE)", "signs": "agree"}, "in_rev-vdW-DF2": {"bonded": "C to 3 Al and 1 Ru; C to 1 Al", "bonds_to_the_slab_Å": {"C1–Al(s)": [1.94, 2.25, 2.54], "C1–Ru(s)": [2.28], "C6–Al(s)": [1.96]}, "own_bonds_Å": {"C1–C2": 1.39, "C2–H3": 1.1, "C2–C4": 1.45, "C4–H5": 1.1, "C4–C6": 1.36, "C6–H7": 1.1}, "bader_charge_e": -2.17, "bader_charges_e": {"C1": -1.34, "C2": -0.06, "H3": 0.0, "C4": -0.06, "H5": -0.01, "C6": -0.7, "H7": -0.02}, "work_function_eV": {"clean": 3.36, "with_it": 3.71}, "d_band_centre_of_the_bonded_atoms_when_clean_eV": -1.24, "largest_move_of_a_slab_atom_Å": 0.23, "poses_and_their_eV_above_it_on_the_structures_mesh": [["C to 3 Al and 1 Ru; C to 1 Al", 0.0], ["C to 2 Al and 2 Ru; C to 1 Al (×2)", 0.06], ["C to 2 Al and 2 Ru; C to 1 Al; C to 2 Al", 0.11], ["C to 2 Al and 1 Ru; C to 1 Al; C to 2 Al", 0.31]], "structure_Å": "C1 0.00 0.00 1.04; C2 0.37 0.19 2.36; H3 -0.44 0.12 3.10; C4 1.68 0.43 2.94; H5 1.70 0.54 4.03; C6 2.80 0.50 2.17; H7 3.75 0.67 2.71; Ru(s) 0.56 -0.03 -1.17; Al(s) 0.10 2.03 0.07; Al(s) -1.63 -0.46 0.10; Al(s) 0.95 -2.12 0.03; Al(s) 2.70 0.38 0.21"}, "run_times": ["a search for a fragment's poses with the learned potential PET-MAD (91 atoms): 516 s on 16 vCPUs (AMD EPYC).", "relaxations with a learned potential, and not DFT (91 atoms): 15 s on one shared H100.", "rev-vdW-DF2 relaxation of a slab, 6 runs (84 to 91 atoms): 28 to 281 s each on 16 vCPUs (AMD EPYC).", "rev-vdW-DF2 single point on a slab, with a search for lower electronic states, 4 runs (84 to 91 atoms): 19 to 288 s each on 16 vCPUs (AMD EPYC).", "r²SCAN+rVV10 single point on a slab, with a search for lower electronic states, 2 runs (84 to 91 atoms): 89 to 143 s each on 16 vCPUs (AMD EPYC).", "optB88-vdW single point on a slab, with a search for lower electronic states, 2 runs (84 to 91 atoms): 42 to 54 s each on 16 vCPUs (AMD EPYC).", "RPBE single point on a slab, with a search for lower electronic states, 2 runs (84 to 91 atoms): 21 to 38 s each on 16 vCPUs (AMD EPYC).", "rev-vdW-DF2 force constants of an adsorbate by finite differences in the DFT code, 2 runs (91 atoms): 267 to 421 s each on 16 vCPUs (AMD EPYC)."]}